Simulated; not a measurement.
{"formula": "Sr4P2O", "space_group": "I4/mmm", "property": "Bader charges", "method": {"name": "r²SCAN+rVV10, with Bader's analysis of the density", "program": "our DFT code", "known_error": "In our tests on over 100 crystals, our DFT code's and VASP's mean charges of an element differed by 0.01 e in the median, and by about 0.3 e at most, in perchlorates, where our DFT code's match a calculation with all the electrons."}, "notes": ["A Bader charge is not an oxidation state: in a salt it's usually smaller, and in an alloy it also counts how the atoms share the space.", "Our own script averages the atoms' charges, and gives any maximum of the density on a bond between two like atoms of a non-metal or metalloid to those atoms.", "The remaining notes are on the crystal's structure and ground state.", "The gap in r²SCAN+rVV10 is typically 20 to 30% too narrow, by our tests."], "structure": {"cell": {"a": 4.785, "c": 15.935}, "sites": [["Sr", "4c", 0, 0.5, 0], ["Sr", "4e", 0, 0, 0.1748], ["P", "4e", 0, 0, 0.3648], ["O", "2a", 0, 0, 0]], "relaxed_in": "r²SCAN+rVV10", "starting_structure": "a calculated one from the Materials Project"}, "values": {"mean_charges_e": {"Sr": 1.43, "P": -2.1, "O": -1.53}, "mean_basin_volumes_Å3": {"Sr": 19.6, "P": 44.3, "O": 15.4}}, "ground_state": {"method": "r²SCAN+rVV10", "program": "our DFT code", "energy_above_hull_meV_per_atom": 0, "magnetic_order": "none"}, "run_times": {"this_property": ["Our DFT code, r²SCAN+rVV10 single point with Bader charges (7 atoms, 243 k-points): 10 s on 4 vCPUs (Intel Xeon)."]}}